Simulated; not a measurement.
{"series": "Al in place of Ru at the asymmetric 35.4° boundary (1 -4 1)/(-11 -4 5) (Σ27) of RuAl (CsCl type)", "what_changes": "the coverage", "about": "These values are gathered from the members' own records, and the series may have further members that aren't given here. A pair of members is compared in the methods that have both. The methods disagree on it if two put it in opposite orders, each by more than any stated margin, and it's otherwise too close to tell if one is within that margin. Signs are counted likewise. A percentage is null where the mean size is within the margin. Agreement between methods doesn't show that they're right.", "quantities": [{"quantity": "the added specific resistance at 300 K, in fΩ m²", "methods_and_checks": ["Plane-wave DFT, of one flat boundary in a small repeat, which r²SCAN relaxed from learned potentials' proposals. Clean, it has about 1.7 fΩ m² in r²SCAN. A resistance is from the Landauer transmission, and leaves out the perfect crystals' ballistic one. We found no usable measurement of what a known amount of an impurity adds to a boundary's resistance. On elemental metals' clean boundaries this method missed its lab check, as in earlier studies, since real polycrystals resisted up to several times as much. These energies haven't been compared with measurements."], "members": [{"member": "1.77 per nm²", "note": "The added resistance includes any change of the host's own form, which wasn't told apart from the guests' effect.", "r²SCAN": -0.062, "PBEsol": -0.047, "LAK": -0.086}, {"member": "3.53 per nm²", "note": "The added resistance includes any change of the host's own form, which wasn't told apart from the guests' effect.", "r²SCAN": 0.114, "PBEsol": 0.118, "LAK": 0.131}, {"member": "7.06 per nm²", "note": "The added resistance includes any change of the host's own form, which wasn't told apart from the guests' effect. Fewer than two of the independent searches ended on a form that r²SCAN puts within 0.03 J/m² of this one, so a lower one may well exist. Atoms in the middle between the two boundaries lie up to 0.3 Å from the crystal's sites, so the junction is strained where it meets the perfect crystals, and a longer cell may give other values. In r²SCAN: a crystal's potential in the slab strays from its bulk's by over 0.15 eV somewhere, so the slab may be too short.", "r²SCAN": 1.2, "PBEsol": 1.14, "LAK": 1.26}], "agreement": {"margin": 0.03, "all methods": {"on_each_member's_sign": {"agree": 3, "disagree": 0}, "on_each_pair's_order": {"agree": 3, "disagree": 0}}, "PBEsol against r²SCAN": {"on_each_member's_sign": {"agree": 3, "disagree": 0}, "on_each_pair's_order": {"agree": 3, "disagree": 0}, "mean_difference": -0.0137, "mean_absolute_difference_as_percent_of_the_mean_size": 5.7, "mean_absolute_difference_in_changes_between_members_as_percent_of_their_mean_size": 5.9}, "LAK against r²SCAN": {"on_each_member's_sign": {"agree": 3, "disagree": 0}, "on_each_pair's_order": {"agree": 3, "disagree": 0}, "mean_difference": 0.0177, "mean_absolute_difference_as_percent_of_the_mean_size": 7.3, "mean_absolute_difference_in_changes_between_members_as_percent_of_their_mean_size": 6.7}}}, {"quantity": "the segregation energy from the bulk, in eV for each guest, which favours the boundary if negative", "methods_and_checks": ["Plane-wave DFT, of one flat boundary in a small repeat, which r²SCAN relaxed from learned potentials' proposals. Clean, it has about 1.7 fΩ m² in r²SCAN. A resistance is from the Landauer transmission, and leaves out the perfect crystals' ballistic one. We found no usable measurement of what a known amount of an impurity adds to a boundary's resistance. On elemental metals' clean boundaries this method missed its lab check, as in earlier studies, since real polycrystals resisted up to several times as much. These energies haven't been compared with measurements."], "members": [{"member": "1.77 per nm²", "note": "The added resistance includes any change of the host's own form, which wasn't told apart from the guests' effect.", "r²SCAN": -1.11, "PBEsol": -1.23, "RPBE": -1.16}, {"member": "3.53 per nm²", "note": "The added resistance includes any change of the host's own form, which wasn't told apart from the guests' effect.", "r²SCAN": -0.97, "PBEsol": -1.03, "RPBE": -0.96}, {"member": "7.06 per nm²", "note": "The added resistance includes any change of the host's own form, which wasn't told apart from the guests' effect. Fewer than two of the independent searches ended on a form that r²SCAN puts within 0.03 J/m² of this one, so a lower one may well exist. Atoms in the middle between the two boundaries lie up to 0.3 Å from the crystal's sites, so the junction is strained where it meets the perfect crystals, and a longer cell may give other values. In r²SCAN: a crystal's potential in the slab strays from its bulk's by over 0.15 eV somewhere, so the slab may be too short.", "r²SCAN": -0.73, "PBEsol": -0.87, "RPBE": -0.79}], "agreement": {"margin": 0.1, "all methods": {"on_each_member's_sign": {"agree": 3, "disagree": 0}, "on_each_pair's_order": {"agree": 3, "disagree": 0}}, "PBEsol against r²SCAN": {"on_each_member's_sign": {"agree": 3, "disagree": 0}, "on_each_pair's_order": {"agree": 3, "disagree": 0}, "mean_difference": -0.107, "mean_absolute_difference_as_percent_of_the_mean_size": 11.4, "mean_absolute_difference_in_changes_between_members_as_percent_of_their_mean_size": 21.1}, "RPBE against r²SCAN": {"on_each_member's_sign": {"agree": 3, "disagree": 0}, "on_each_pair's_order": {"agree": 3, "disagree": 0}, "mean_difference": -0.0333, "mean_absolute_difference_as_percent_of_the_mean_size": 4.3, "mean_absolute_difference_in_changes_between_members_as_percent_of_their_mean_size": 18.4}}}]}